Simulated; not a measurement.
{"series": "Responses to fields and strains: Hf0.5Zr0.5O2 with 2 Sc on cation sites and 1 anion vacancy, in a cell of 32 formula units, as a (111) film", "what_changes": "the strain", "about": "These values are gathered from the members' own records, and the series may have further members that aren't given here. A pair of members is compared in the methods that have both. The methods disagree on it if two put it in opposite orders, each by more than any stated margin, and it's otherwise too close to tell if one is within that margin. Signs are counted likewise. A percentage is null where the mean size is within the margin. Agreement between methods doesn't show that they're right.", "quantities": [{"quantity": "the polar phase's static permittivity normal to the film", "methods_and_checks": ["DFT, for one domain at 0 K, from structures that the learned potential PET-MAD proposed. Each functional has its own relaxations. Against measurements, the static permittivity of stress-free cells in r²SCAN+rVV10 had errors of −31 to +145% (8 values) in HfO2 and its alloys and −11 to +27% (6 values) in ZrO2 and its alloys."], "members": [{"member": "-3%", "r²SCAN+rVV10": 22.8, "r²SCAN": 23.5, "PBEsol": 24.2, "LDA": 22.9}, {"member": "-2%", "r²SCAN+rVV10": 22.4, "r²SCAN": 23.0, "PBEsol": 23.7, "LDA": 22.4}, {"member": "-1%", "r²SCAN+rVV10": 22.3, "r²SCAN": 22.9, "PBEsol": 23.6, "LDA": 22.3}, {"member": "0%", "r²SCAN+rVV10": 22.4, "r²SCAN": 23.0, "PBEsol": 23.7, "LDA": 22.4}, {"member": "1%", "r²SCAN+rVV10": 22.8, "r²SCAN": 23.5, "PBEsol": 24.2, "LDA": 22.9}, {"member": "2%", "r²SCAN+rVV10": 24.1, "r²SCAN": 24.9, "PBEsol": 25.6, "LDA": 24.3}, {"member": "3%", "r²SCAN+rVV10": 27.9, "r²SCAN": 30.0, "PBEsol": 30.2, "LDA": 28.3}], "agreement": {"margin": 0.3, "all methods": {"on_each_member's_sign": {"agree": 7, "disagree": 0}, "on_each_pair's_order": {"agree": 17, "disagree": 0, "too_close_to_tell": 4}}, "r²SCAN against r²SCAN+rVV10": {"on_each_member's_sign": {"agree": 7, "disagree": 0}, "on_each_pair's_order": {"agree": 17, "disagree": 0, "too_close_to_tell": 4}, "mean_difference": 0.871, "mean_absolute_difference_as_percent_of_the_mean_size": 3.7, "mean_absolute_difference_in_changes_between_members_as_percent_of_their_mean_size": 24.3}, "PBEsol against r²SCAN+rVV10": {"on_each_member's_sign": {"agree": 7, "disagree": 0}, "on_each_pair's_order": {"agree": 17, "disagree": 0, "too_close_to_tell": 4}, "mean_difference": 1.5, "mean_absolute_difference_as_percent_of_the_mean_size": 6.4, "mean_absolute_difference_in_changes_between_members_as_percent_of_their_mean_size": 17.0}, "LDA against r²SCAN+rVV10": {"on_each_member's_sign": {"agree": 7, "disagree": 0}, "on_each_pair's_order": {"agree": 17, "disagree": 0, "too_close_to_tell": 4}, "mean_difference": 0.114, "mean_absolute_difference_as_percent_of_the_mean_size": 0.5, "mean_absolute_difference_in_changes_between_members_as_percent_of_their_mean_size": 8.3}}}, {"quantity": "the polar phase's e33, in C/m²", "methods_and_checks": ["DFT, for one domain at 0 K, from structures that the learned potential PET-MAD proposed. Each functional has its own relaxations. Signs are for an axis along the polarisation, as counted from the fluorite structure. This quantity wasn't checked against measurements in HfO2 or ZrO2."], "members": [{"member": "-3%", "r²SCAN+rVV10": -2.09, "r²SCAN": -1.78, "PBEsol": -1.99, "LDA": -2.39}, {"member": "-2%", "r²SCAN+rVV10": -1.67, "r²SCAN": -1.43, "PBEsol": -1.59, "LDA": -1.86}, {"member": "-1%", "r²SCAN+rVV10": -1.41, "r²SCAN": -1.22, "PBEsol": -1.34, "LDA": -1.55}, {"member": "0%", "r²SCAN+rVV10": -1.24, "r²SCAN": -1.1, "PBEsol": -1.18, "LDA": -1.35}, {"member": "1%", "r²SCAN+rVV10": -1.16, "r²SCAN": -1.08, "PBEsol": -1.11, "LDA": -1.22}, {"member": "2%", "r²SCAN+rVV10": -1.22, "r²SCAN": -1.26, "PBEsol": -1.19, "LDA": -1.2}, {"member": "3%", "r²SCAN+rVV10": -1.74, "r²SCAN": -2.3, "PBEsol": -1.83, "LDA": -1.51}], "agreement": {"margin": 0.015, "all methods": {"on_each_member's_sign": {"agree": 7, "disagree": 0}, "on_each_pair's_order": {"agree": 15, "disagree": 6}}, "r²SCAN against r²SCAN+rVV10": {"on_each_member's_sign": {"agree": 7, "disagree": 0}, "on_each_pair's_order": {"agree": 18, "disagree": 3}, "mean_difference": 0.0514, "mean_absolute_difference_as_percent_of_the_mean_size": 14.8, "mean_absolute_difference_in_changes_between_members_as_percent_of_their_mean_size": 77.0}, "PBEsol against r²SCAN+rVV10": {"on_each_member's_sign": {"agree": 7, "disagree": 0}, "on_each_pair's_order": {"agree": 20, "disagree": 0, "too_close_to_tell": 1}, "mean_difference": 0.0429, "mean_absolute_difference_as_percent_of_the_mean_size": 4.6, "mean_absolute_difference_in_changes_between_members_as_percent_of_their_mean_size": 16.2}, "LDA against r²SCAN+rVV10": {"on_each_member's_sign": {"agree": 7, "disagree": 0}, "on_each_pair's_order": {"agree": 18, "disagree": 3}, "mean_difference": -0.0786, "mean_absolute_difference_as_percent_of_the_mean_size": 10.0, "mean_absolute_difference_in_changes_between_members_as_percent_of_their_mean_size": 49.1}}}, {"quantity": "the polar phase's d33 with its plane clamped, in pm/V", "methods_and_checks": ["DFT, for one domain at 0 K, from structures that the learned potential PET-MAD proposed. Each functional has its own relaxations. Signs are for an axis along the polarisation, as counted from the fluorite structure. This quantity wasn't checked against measurements in HfO2 or ZrO2."], "members": [{"member": "-3%", "r²SCAN+rVV10": -3.63, "r²SCAN": -3.81, "PBEsol": -3.6, "LDA": -3.36}, {"member": "-2%", "r²SCAN+rVV10": -2.7, "r²SCAN": -2.83, "PBEsol": -2.65, "LDA": -2.39}, {"member": "-1%", "r²SCAN+rVV10": -2.08, "r²SCAN": -2.19, "PBEsol": -2.01, "LDA": -1.76}, {"member": "0%", "r²SCAN+rVV10": -1.53, "r²SCAN": -1.64, "PBEsol": -1.42, "LDA": -1.18}, {"member": "1%", "r²SCAN+rVV10": -0.88, "r²SCAN": -0.98, "PBEsol": -0.72, "LDA": -0.45}, {"member": "2%", "r²SCAN+rVV10": 0.24, "r²SCAN": 0.2, "PBEsol": 0.53, "LDA": 0.88}, {"member": "3%", "r²SCAN+rVV10": 2.74, "r²SCAN": 3.12, "PBEsol": 3.45, "LDA": 3.8}], "agreement": {"margin": 0.05, "all methods": {"on_each_member's_sign": {"agree": 7, "disagree": 0}, "on_each_pair's_order": {"agree": 21, "disagree": 0}}, "r²SCAN against r²SCAN+rVV10": {"on_each_member's_sign": {"agree": 7, "disagree": 0}, "on_each_pair's_order": {"agree": 21, "disagree": 0}, "mean_difference": -0.0414, "mean_absolute_difference_as_percent_of_the_mean_size": 7.6, "mean_absolute_difference_in_changes_between_members_as_percent_of_their_mean_size": 7.1}, "PBEsol against r²SCAN+rVV10": {"on_each_member's_sign": {"agree": 7, "disagree": 0}, "on_each_pair's_order": {"agree": 21, "disagree": 0}, "mean_difference": 0.203, "mean_absolute_difference_as_percent_of_the_mean_size": 10.3, "mean_absolute_difference_in_changes_between_members_as_percent_of_their_mean_size": 10.0}, "LDA against r²SCAN+rVV10": {"on_each_member's_sign": {"agree": 7, "disagree": 0}, "on_each_pair's_order": {"agree": 21, "disagree": 0}, "mean_difference": 0.483, "mean_absolute_difference_as_percent_of_the_mean_size": 24.5, "mean_absolute_difference_in_changes_between_members_as_percent_of_their_mean_size": 12.0}}}, {"quantity": "the tetragonal phase's static permittivity normal to the film, with its fourfold axis at about 55° to the film's normal", "methods_and_checks": ["DFT, for one domain at 0 K, from structures that the learned potential PET-MAD proposed. Each functional has its own relaxations. Against measurements, the static permittivity of stress-free cells in r²SCAN+rVV10 had errors of −31 to +145% (8 values) in HfO2 and its alloys and −11 to +27% (6 values) in ZrO2 and its alloys."], "members": [{"member": "-3%", "note": "In every method the tetragonal cell has distorted with the cell's own period, and only 4 to 8% of the Hf and Zr that could have eight bonds keep them. That can halve its permittivity.", "r²SCAN+rVV10": 18.1, "r²SCAN": 17.5, "PBEsol": 18.1, "LDA": 19.6}, {"member": "-2%", "note": "In r²SCAN+rVV10, r²SCAN and PBEsol the tetragonal cell has distorted with the cell's own period, and only 34 to 53% of the Hf and Zr that could have eight bonds keep them. That can halve its permittivity. The other methods are in a less distorted form.", "r²SCAN+rVV10": 35.9, "r²SCAN": 33.0, "PBEsol": 35.7, "LDA": 65.8}, {"member": "-1%", "note": "In r²SCAN the tetragonal cell has distorted with the cell's own period, and only 65% of the Hf and Zr that could have eight bonds keep them. That can halve its permittivity. The other methods are in a less distorted form.", "r²SCAN+rVV10": 54.5, "r²SCAN": 65.8, "PBEsol": 54.7, "LDA": 55.2}, {"member": "0%", "r²SCAN+rVV10": 51.5, "r²SCAN": 78.2, "PBEsol": 52.9, "LDA": 41.7}, {"member": "1%", "note": "In r²SCAN+rVV10, r²SCAN and PBEsol the tetragonal cell has distorted with the cell's own period, and only 65 to 76% of the Hf and Zr that could have eight bonds keep them. That can halve its permittivity.", "r²SCAN+rVV10": 30.8, "r²SCAN": 31.7, "PBEsol": 32.8, "LDA": 31.9}, {"member": "2%", "note": "In every method the tetragonal cell has distorted with the cell's own period, and only 46 to 50% of the Hf and Zr that could have eight bonds keep them. That can halve its permittivity.", "r²SCAN+rVV10": 25.7, "r²SCAN": 26.4, "PBEsol": 27.2, "LDA": 25.4}, {"member": "3%", "note": "In every method the tetragonal cell has distorted with the cell's own period, and only 15 to 30% of the Hf and Zr that could have eight bonds keep them. That can halve its permittivity.", "r²SCAN+rVV10": 23.4, "r²SCAN": 23.2, "PBEsol": 24.6, "LDA": 23.5}], "agreement": {"margin": 0.5, "all methods": {"on_each_member's_sign": {"agree": 7, "disagree": 0}, "on_each_pair's_order": {"agree": 18, "disagree": 3}}, "r²SCAN against r²SCAN+rVV10": {"on_each_member's_sign": {"agree": 7, "disagree": 0}, "on_each_pair's_order": {"agree": 20, "disagree": 1}, "mean_difference": 5.13, "mean_absolute_difference_as_percent_of_the_mean_size": 18.0, "mean_absolute_difference_in_changes_between_members_as_percent_of_their_mean_size": 64.7}, "PBEsol against r²SCAN+rVV10": {"on_each_member's_sign": {"agree": 7, "disagree": 0}, "on_each_pair's_order": {"agree": 21, "disagree": 0}, "mean_difference": 0.871, "mean_absolute_difference_as_percent_of_the_mean_size": 2.7, "mean_absolute_difference_in_changes_between_members_as_percent_of_their_mean_size": 6.2}, "LDA against r²SCAN+rVV10": {"on_each_member's_sign": {"agree": 7, "disagree": 0}, "on_each_pair's_order": {"agree": 19, "disagree": 2}, "mean_difference": 3.31, "mean_absolute_difference_as_percent_of_the_mean_size": 18.1, "mean_absolute_difference_in_changes_between_members_as_percent_of_their_mean_size": 70.4}}}, {"quantity": "the monoclinic phase's static permittivity normal to the film, with its long axis (when stress-free) at about 55° to the film's normal, its twofold axis at about 55° to the film's normal and the normal within its acute angle", "methods_and_checks": ["DFT, for one domain at 0 K, from structures that the learned potential PET-MAD proposed. Each functional has its own relaxations. Against measurements, the static permittivity of stress-free cells in r²SCAN+rVV10 had errors of −31 to +145% (8 values) in HfO2 and its alloys and −11 to +27% (6 values) in ZrO2 and its alloys."], "members": [{"member": "-2%", "note": "In every method the monoclinic cell lies 36 to 43% of the way from the pure phase to the tetragonal phase, so its permittivity can be far from an undistorted one's.", "r²SCAN+rVV10": 21.6, "r²SCAN": 21.4, "PBEsol": 22.0}, {"member": "-1%", "note": "In every method the monoclinic cell lies 31 to 38% of the way from the pure phase to the tetragonal phase, so its permittivity can be far from an undistorted one's.", "r²SCAN+rVV10": 21.8, "r²SCAN": 22.0, "PBEsol": 22.3, "LDA": 21.9}, {"member": "0%", "note": "In every method the monoclinic cell lies 29 to 35% of the way from the pure phase to the tetragonal phase, so its permittivity can be far from an undistorted one's.", "r²SCAN+rVV10": 22.7, "r²SCAN": 23.1, "PBEsol": 23.1, "LDA": 22.2}], "agreement": {"margin": 0.2, "all methods": {"on_each_member's_sign": {"agree": 3, "disagree": 0}, "on_each_pair's_order": {"agree": 2, "disagree": 0, "too_close_to_tell": 1}}, "r²SCAN against r²SCAN+rVV10": {"on_each_member's_sign": {"agree": 3, "disagree": 0}, "on_each_pair's_order": {"agree": 2, "disagree": 0, "too_close_to_tell": 1}, "mean_difference": 0.133, "mean_absolute_difference_as_percent_of_the_mean_size": 1.2, "mean_absolute_difference_in_changes_between_members_as_percent_of_their_mean_size": 54.5}, "PBEsol against r²SCAN+rVV10": {"on_each_member's_sign": {"agree": 3, "disagree": 0}, "on_each_pair's_order": {"agree": 2, "disagree": 0, "too_close_to_tell": 1}, "mean_difference": 0.433, "mean_absolute_difference_as_percent_of_the_mean_size": 2.0, "mean_absolute_difference_in_changes_between_members_as_percent_of_their_mean_size": 9.1}, "LDA against r²SCAN+rVV10": {"on_each_member's_sign": {"agree": 2, "disagree": 0}, "on_each_pair's_order": {"agree": 1, "disagree": 0}, "mean_difference": -0.2, "mean_absolute_difference_as_percent_of_the_mean_size": 1.3, "mean_absolute_difference_in_changes_between_members_as_percent_of_their_mean_size": 66.7}}}, {"quantity": "the monoclinic phase's static permittivity normal to the film, with its long axis (when stress-free) at about 55° to the film's normal, its twofold axis at about 55° to the film's normal and the normal within its obtuse angle", "methods_and_checks": ["DFT, for one domain at 0 K, from structures that the learned potential PET-MAD proposed. Each functional has its own relaxations. Against measurements, the static permittivity of stress-free cells in r²SCAN+rVV10 had errors of −31 to +145% (8 values) in HfO2 and its alloys and −11 to +27% (6 values) in ZrO2 and its alloys."], "members": [{"member": "1%", "r²SCAN+rVV10": 20.3, "r²SCAN": 20.6, "PBEsol": 21.0, "LDA": 19.9}, {"member": "2%", "r²SCAN+rVV10": 19.8, "r²SCAN": 20.2, "PBEsol": 20.6, "LDA": 19.6}, {"member": "3%", "r²SCAN+rVV10": 19.5, "r²SCAN": 19.8, "PBEsol": 20.4, "LDA": 19.3}], "agreement": {"margin": 0.2, "all methods": {"on_each_member's_sign": {"agree": 3, "disagree": 0}, "on_each_pair's_order": {"agree": 2, "disagree": 0, "too_close_to_tell": 1}}, "r²SCAN against r²SCAN+rVV10": {"on_each_member's_sign": {"agree": 3, "disagree": 0}, "on_each_pair's_order": {"agree": 3, "disagree": 0}, "mean_difference": 0.333, "mean_absolute_difference_as_percent_of_the_mean_size": 1.7, "mean_absolute_difference_in_changes_between_members_as_percent_of_their_mean_size": 12.5}, "PBEsol against r²SCAN+rVV10": {"on_each_member's_sign": {"agree": 3, "disagree": 0}, "on_each_pair's_order": {"agree": 2, "disagree": 0, "too_close_to_tell": 1}, "mean_difference": 0.8, "mean_absolute_difference_as_percent_of_the_mean_size": 4.0, "mean_absolute_difference_in_changes_between_members_as_percent_of_their_mean_size": 25.0}, "LDA against r²SCAN+rVV10": {"on_each_member's_sign": {"agree": 3, "disagree": 0}, "on_each_pair's_order": {"agree": 3, "disagree": 0}, "mean_difference": -0.267, "mean_absolute_difference_as_percent_of_the_mean_size": 1.3, "mean_absolute_difference_in_changes_between_members_as_percent_of_their_mean_size": 25.0}}}]}